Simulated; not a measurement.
{"formula": "Cd2ScPaO6", "space_group": "R3", "property": "Bader charges", "method": {"name": "r²SCAN, with Bader's analysis of the density", "program": "our DFT code", "known_error": "In our tests on over 100 crystals, our DFT code's and VASP's mean charges of an element differed by 0.01 e in the median, and by about 0.3 e at most, in perchlorates, where our DFT code's match a calculation with all the electrons."}, "notes": ["A Bader charge is not an oxidation state: in a salt it's usually smaller, and in an alloy it also counts how the atoms share the space.", "Our own script averages the atoms' charges, and gives any maximum of the density on a bond between two like atoms of a non-metal or metalloid to those atoms.", "The values leave out spin–orbit coupling.", "The remaining notes are on the crystal's structure and ground state.", "Few compounds of Pa have been made, so a missing competing phase is likelier than usual.", "Where empty 5f levels set the gap, that in r²SCAN can be far narrower than a hybrid functional's, and we haven't tested it against measurement."], "values": {"mean_charges_e": {"Cd": 1.29, "Sc": 2.14, "Pa": 2.94, "O": -1.28}, "mean_basin_volumes_Å3": {"Cd": 15.1, "Sc": 8.5, "Pa": 15.5, "O": 13.6}}, "structure": {"cell": {"a": 5.637, "c": 14.814}, "sites": [["Cd", "3a", 0, 0, 0], ["Cd", "3a", 0, 0, 0.5003], ["Sc", "3a", 0, 0, 0.2207], ["Pa", "3a", 0, 0, 0.7204], ["O", "9b", 0.0532, 0.3446, 0.2926], ["O", "9b", 0.0568, 0.7005, 0.7946]], "relaxed_in": "r²SCAN", "starting_structure": "a calculated one from the Alexandria database"}, "ground_state": {"method": "r²SCAN", "program": "our DFT code", "energy_above_hull_meV_per_atom": 51, "magnetic_order": "none"}, "run_times": {"this_property": ["Our DFT code, r²SCAN single point with Bader charges (10 atoms, 7×7×7 k-mesh): 43 s on 4 vCPUs (Intel Xeon)."]}}